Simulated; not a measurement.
{"series": "Exchange of hydroxide, oxide or water for C₂H₄O₂, to give Zr(IV) with 2 × acetate, at a net charge of q", "what_changes": "the net charge q, by protons", "about": "These values are gathered from the members' own records, and the series may have further members that aren't given here. A pair of members is compared in the methods that have both. The methods disagree on it if two put it in opposite orders, each by more than any stated margin, and it's otherwise too close to tell if one is within that margin. Signs are counted likewise. A percentage is null where the mean size is within the margin. Agreement between methods doesn't show that they're right.", "quantities": [{"quantity": "log₁₀ K of exchange, with 12 outer waters", "methods_and_checks": ["Single points in def2-TZVPD and SMD water, with any CCSD(T) in a local approximation (DLPNO) and near its basis limit, on B3LYP-D4's structures and vibrations of the lowest forms that a learned potential proposed, at 25 °C. Any CCSD(T) has ωB97M-V's outer waters. All methods share their arrangements, which scatter by about 6 kJ/mol a solute, so small differences between members may be chance. We found too few measured constants of this sort to check it. As a rough guide, this is the check of our binding constants. Against 553 binding constants that were measured, or follow from measured constants, ωB97M-V's values with 12 outer waters were 2.5 powers of ten off on average (50% of their mean size), with a mean error of +1.8."], "members": [{"member": "q = +2", "note": "[Zr(C₂H₃O₂)(OH)(H₂O)₅]²⁺ + C₂H₄O₂ ⇌ [Zr(C₂H₃O₂)₂(H₂O)₄]²⁺ + 2 H₂O.", "ωB97M-V": 1.6, "PBE0-D3(BJ)": 2.7, "r²SCAN-D4": 2.0, "CCSD(T)": 2.4}, {"member": "q = 0", "note": "[Zr(C₂H₃O₂)(OH)₃(H₂O)₂] + C₂H₄O₂ ⇌ [Zr(C₂H₃O₂)₂(OH)₂(H₂O)] + 2 H₂O.", "ωB97M-V": 2.7, "PBE0-D3(BJ)": 1.6, "r²SCAN-D4": 1.9, "CCSD(T)": 3.7}], "agreement": {"margin": 0.5, "all methods": {"on_each_member's_sign": {"agree": 2, "disagree": 0}, "on_each_pair's_order": {"agree": 0, "disagree": 1}}, "PBE0-D3(BJ) against ωB97M-V": {"on_each_member's_sign": {"agree": 2, "disagree": 0}, "on_each_pair's_order": {"agree": 0, "disagree": 1}, "mean_difference": 0.0, "mean_absolute_difference_as_percent_of_the_mean_size": 51.2, "mean_absolute_difference_in_changes_between_members_as_percent_of_their_mean_size": 200.0}, "r²SCAN-D4 against ωB97M-V": {"on_each_member's_sign": {"agree": 2, "disagree": 0}, "on_each_pair's_order": {"agree": 0, "disagree": 0, "too_close_to_tell": 1}, "mean_difference": -0.2, "mean_absolute_difference_as_percent_of_the_mean_size": 27.9, "mean_absolute_difference_in_changes_between_members_as_percent_of_their_mean_size": 109.1}, "CCSD(T) against ωB97M-V": {"on_each_member's_sign": {"agree": 2, "disagree": 0}, "on_each_pair's_order": {"agree": 1, "disagree": 0}, "mean_difference": 0.9, "mean_absolute_difference_as_percent_of_the_mean_size": 41.9, "mean_absolute_difference_in_changes_between_members_as_percent_of_their_mean_size": 18.2}}}, {"quantity": "log₁₀ K of exchange, with no outer waters", "methods_and_checks": ["Single points in def2-TZVPD and SMD water, with any CCSD(T) in a local approximation (DLPNO) and near its basis limit, on B3LYP-D4's structures and vibrations of the lowest forms that a learned potential proposed, at 25 °C. Each species' form was chosen by ωB97M-V, allowing for outer waters, and so needn't be its lowest without them, or in another method. We found too few measured constants of this sort to check it. As a rough guide, this is the check of our binding constants. Against 553 binding constants that were measured, or follow from measured constants, ωB97M-V's values with no outer waters were 9.3 powers of ten off on average (185% of their mean size), with a mean error of +9.3."], "members": [{"member": "q = +2", "note": "[Zr(C₂H₃O₂)(OH)(H₂O)₅]²⁺ + C₂H₄O₂ ⇌ [Zr(C₂H₃O₂)₂(H₂O)₄]²⁺ + 2 H₂O.", "ωB97M-V": 2.0, "PBE0-D3(BJ)": 2.3, "r²SCAN-D4": 1.9, "LC-ωPBE-D3(BJ)": 2.8, "CCSD(T)": 2.8}, {"member": "q = 0", "note": "[Zr(C₂H₃O₂)(OH)₃(H₂O)₂] + C₂H₄O₂ ⇌ [Zr(C₂H₃O₂)₂(OH)₂(H₂O)] + 2 H₂O.", "ωB97M-V": 4.4, "PBE0-D3(BJ)": 3.1, "r²SCAN-D4": 3.4, "LC-ωPBE-D3(BJ)": 4.2, "CCSD(T)": 5.5}], "agreement": {"margin": 0.5, "all methods": {"on_each_member's_sign": {"agree": 2, "disagree": 0}, "on_each_pair's_order": {"agree": 1, "disagree": 0}}, "PBE0-D3(BJ) against ωB97M-V": {"on_each_member's_sign": {"agree": 2, "disagree": 0}, "on_each_pair's_order": {"agree": 1, "disagree": 0}, "mean_difference": -0.5, "mean_absolute_difference_as_percent_of_the_mean_size": 25.0, "mean_absolute_difference_in_changes_between_members_as_percent_of_their_mean_size": 66.7}, "r²SCAN-D4 against ωB97M-V": {"on_each_member's_sign": {"agree": 2, "disagree": 0}, "on_each_pair's_order": {"agree": 1, "disagree": 0}, "mean_difference": -0.55, "mean_absolute_difference_as_percent_of_the_mean_size": 17.2, "mean_absolute_difference_in_changes_between_members_as_percent_of_their_mean_size": 37.5}, "LC-ωPBE-D3(BJ) against ωB97M-V": {"on_each_member's_sign": {"agree": 2, "disagree": 0}, "on_each_pair's_order": {"agree": 1, "disagree": 0}, "mean_difference": 0.3, "mean_absolute_difference_as_percent_of_the_mean_size": 15.6, "mean_absolute_difference_in_changes_between_members_as_percent_of_their_mean_size": 41.7}, "CCSD(T) against ωB97M-V": {"on_each_member's_sign": {"agree": 2, "disagree": 0}, "on_each_pair's_order": {"agree": 1, "disagree": 0}, "mean_difference": 0.95, "mean_absolute_difference_as_percent_of_the_mean_size": 29.7, "mean_absolute_difference_in_changes_between_members_as_percent_of_their_mean_size": 12.5}}}, {"quantity": "the product's shortest bond from the centre to that ligand, in Å", "methods_and_checks": ["B3LYP-D4 in C-PCM water, with no outer waters. Each species' form was chosen by ωB97M-V, allowing for outer waters, and so needn't be its lowest without them, or in another method."], "members": [{"member": "q = +2", "note": "In [Zr(C₂H₃O₂)₂(H₂O)₄]²⁺.", "B3LYP-D4": 2.212}, {"member": "q = 0", "note": "In [Zr(C₂H₃O₂)₂(OH)₂(H₂O)].", "B3LYP-D4": 2.258}]}]}